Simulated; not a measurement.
{"formula": "AgMnF5", "space_group": "C2/c", "property": "band gap", "method": {"name": "HSE06, without phonons or spin–orbit coupling", "program": "dft", "known_error": "In our tests HSE06 and r²SCAN disagreed on which magnets are half-metals, as on Co₂MnSi and Co₂FeSi, and we have no test of one spin's gap against measurement."}, "notes": ["HSE06 exaggerates a metal's splitting of the spins, and can make a half-metal of one that really has no such gap, or no moments.", "The calculation keeps the crystal's symmetry, so it could miss a gap that needs orbitals or charges to order, or atoms to pair.", "The remaining notes are on the crystal's structure and ground state.", "r²SCAN+U can choose the wrong magnetic order, or give one to a crystal that really has none."], "caution": "The crystal's structure or ground state is in some doubt; see the notes after the results.", "values": {"band_gap_eV": 0.0, "gap_of_one_spin_eV": 4.83, "sizes_of_the_largest_moments_within_atomic_spheres_μB": {"Mn": 2.95, "Ag": 0.32}}, "structure": {"cell": {"a": 7.626, "b": 7.853, "c": 7.586, "beta": 120.69}, "sites": [["Ag", "4a", 0, 0, 0], ["Mn", "4b", 0, 0.5, 0], ["F", "4e", 0, 0.459, 0.25], ["F", "8f", 0.0275, 0.2717, 0.9748], ["F", "8f", 0.222, 0.023, 0.3539]], "relaxed_in": "r²SCAN+U (U = 1.7 eV on Mn)", "starting_structure": "a calculated one, made by putting other elements into a structure from the Materials Project or the Crystallography Open Database and relaxing it with the learned potential PET-OMat"}, "ground_state": {"method": "r²SCAN+U", "program": "dft", "energy_above_hull_meV_per_atom": 2, "band_gap_eV": 0.0, "magnetic_order": "ferrimagnetic"}, "notes_on_the_results": {"notes": ["It is a half-metal in HSE06: the minority spin has a gap of 4.83 eV, with the Fermi level about 1.5 eV above the gap's lower edge.", "In r²SCAN+U it is a half-metal too.", "The remaining notes are on the crystal's structure and ground state.", "The crystal comes out as a metal with its U, which suits insulators: a U favours moments, and an order of charges or orbitals that would open a gap can be missed."]}, "run_times": {"this_property": ["HSE06 single point with band energies, 2 runs (14 atoms, 75 k-points, bands at 12 k-points, spin-polarised): 55 to 76 s each on 16 vCPUs (AMD EPYC).", "PBEsol+U single point (14 atoms, 18 k-points, spin-polarised): 9 s on 4 vCPUs (AMD EPYC).", "PBEsol+U search for the lowest filling of the orbitals (14 atoms, 18 k-points, spin-polarised, light settings): 9 s on 4 vCPUs (Intel Xeon 6975P-C).", "PBEsol+U single point (14 atoms, 18 k-points, spin-polarised): 4 s on 4 vCPUs (Intel Xeon 6975P-C).", "Together these used 36 vCPU-minutes."]}}